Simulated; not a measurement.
{"series": "A free film of a compound in the phase polar orthorhombic (Pca2₁) with (010) faces, 8 layers of cations thick, at its crystal's own lattice, with 2 × (H2O taken up) on each face of the cell", "what_changes": "the compound", "about": "These values are gathered from the members' own records, and the series may have further members that aren't given here. A pair of members is compared in the methods that have both. The methods disagree on it if two put it in opposite orders, each by more than any stated margin, and it's otherwise too close to tell if one is within that margin. Signs are counted likewise. A percentage is null where the mean size is within the margin. Agreement between methods doesn't show that they're right.", "quantities": [{"quantity": "the mean surface energy of its two faces, against free H2O at 0 K, in J/m²", "methods_and_checks": ["Single points, in VASP unless another code is named, on r²SCAN+rVV10 structures that the learned potential PET-MAD searched, at 0 K with static nuclei. One-shot HSE06 is HSE06's energy and levels on r²SCAN+rVV10's orbitals, without self-consistency. r²SCAN+rVV10's adsorption energies of water, with no vibrations, against 10 heats measured on oxides' powders: 39% off on average (our mark is 25%), and 10 are too large in size; the changes between them are 59% off (mark 50%), and 26 of 33 go the right way. This missed our marks. r²SCAN+rVV10's adsorption energies of water and ammonia, with no vibrations, against 6 from thermal desorption off single faces of TiO2 and MgO: 24% off on average (our mark is 25%), and 5 are too large in size; the changes between them are 40% off (mark 50%), and 6 of 6 go the right way. This met our marks. r²SCAN+rVV10's surface energies with water, against 7 measured on powders: 62% off on average (our mark is 25%), and 0 are too large in size; the changes between them are 92% off (mark 50%), and 13 of 17 go the right way. This missed our marks. A search with twice the effort, from another seed, found a lower form, by over 0.02 J/m², in 3 of 34 films with an ending or moved ions that keep their phase. The largest gain was 0.09 J/m², or 8% of their mean surface energy. The records give the forms so found, but a film with no such start may have missed as much."], "members": [{"member": "HfO2", "note": "The bare film that its change counts from is only metastable, 0.14 J/m² over one that has left the phase, in r²SCAN+rVV10.", "r²SCAN+rVV10": -0.139, "r²SCAN": -0.184, "PBEsol": -0.199, "LDA": -0.496, "one-shot HSE06": -0.067, "HSE06": -0.072}, {"member": "ZrO2", "note": "The bare film that its change counts from is only metastable, 0.12 J/m² over one that has left the phase, in r²SCAN+rVV10.", "r²SCAN+rVV10": -0.125, "r²SCAN": -0.164, "PBEsol": -0.173, "LDA": -0.45, "one-shot HSE06": -0.051, "HSE06": -0.056}, {"member": "Hf0.5Zr0.5O2", "note": "The bare film that its change counts from is only metastable, 0.12 J/m² over one that has left the phase, in r²SCAN+rVV10.", "r²SCAN+rVV10": -0.133, "r²SCAN": -0.174, "PBEsol": -0.187, "LDA": -0.476, "one-shot HSE06": -0.06, "HSE06": -0.065}], "agreement": {"margin": 0.02, "all methods": {"on_each_member's_sign": {"agree": 3, "disagree": 0}, "on_each_pair's_order": {"agree": 0, "disagree": 0, "too_close_to_tell": 3}}, "r²SCAN against r²SCAN+rVV10": {"on_each_member's_sign": {"agree": 3, "disagree": 0}, "on_each_pair's_order": {"agree": 0, "disagree": 0, "too_close_to_tell": 3}, "mean_difference": -0.0417, "mean_absolute_difference_as_percent_of_the_mean_size": 31.5, "mean_absolute_difference_in_changes_between_members_as_percent_of_their_mean_size": null}, "PBEsol against r²SCAN+rVV10": {"on_each_member's_sign": {"agree": 3, "disagree": 0}, "on_each_pair's_order": {"agree": 0, "disagree": 0, "too_close_to_tell": 3}, "mean_difference": -0.054, "mean_absolute_difference_as_percent_of_the_mean_size": 40.8, "mean_absolute_difference_in_changes_between_members_as_percent_of_their_mean_size": null}, "LDA against r²SCAN+rVV10": {"on_each_member's_sign": {"agree": 3, "disagree": 0}, "on_each_pair's_order": {"agree": 0, "disagree": 0, "too_close_to_tell": 3}, "mean_difference": -0.342, "mean_absolute_difference_as_percent_of_the_mean_size": 258.2, "mean_absolute_difference_in_changes_between_members_as_percent_of_their_mean_size": null}, "one-shot HSE06 against r²SCAN+rVV10": {"on_each_member's_sign": {"agree": 3, "disagree": 0}, "on_each_pair's_order": {"agree": 0, "disagree": 0, "too_close_to_tell": 3}, "mean_difference": 0.073, "mean_absolute_difference_as_percent_of_the_mean_size": 55.2, "mean_absolute_difference_in_changes_between_members_as_percent_of_their_mean_size": null}, "HSE06 against r²SCAN+rVV10": {"on_each_member's_sign": {"agree": 3, "disagree": 0}, "on_each_pair's_order": {"agree": 0, "disagree": 0, "too_close_to_tell": 3}, "mean_difference": 0.068, "mean_absolute_difference_as_percent_of_the_mean_size": 51.4, "mean_absolute_difference_in_changes_between_members_as_percent_of_their_mean_size": null}}}, {"quantity": "the film's energy over the compound's usual crystal, against free H2O at 0 K, in meV per cation", "methods_and_checks": ["Single points, in VASP unless another code is named, on r²SCAN+rVV10 structures that the learned potential PET-MAD searched, at 0 K with static nuclei. One-shot HSE06 is HSE06's energy and levels on r²SCAN+rVV10's orbitals, without self-consistency. r²SCAN+rVV10's adsorption energies of water, with no vibrations, against 10 heats measured on oxides' powders: 39% off on average (our mark is 25%), and 10 are too large in size; the changes between them are 59% off (mark 50%), and 26 of 33 go the right way. This missed our marks. r²SCAN+rVV10's adsorption energies of water and ammonia, with no vibrations, against 6 from thermal desorption off single faces of TiO2 and MgO: 24% off on average (our mark is 25%), and 5 are too large in size; the changes between them are 40% off (mark 50%), and 6 of 6 go the right way. This met our marks. r²SCAN+rVV10's surface energies with water, against 7 measured on powders: 62% off on average (our mark is 25%), and 0 are too large in size; the changes between them are 92% off (mark 50%), and 13 of 17 go the right way. This missed our marks. A search with twice the effort, from another seed, found a lower form, by over 0.02 J/m², in 3 of 34 films with an ending or moved ions that keep their phase. The largest gain was 0.09 J/m², or 8% of their mean surface energy. The records give the forms so found, but a film with no such start may have missed as much."], "members": [{"member": "HfO2", "note": "The bare film that its change counts from is only metastable, 0.14 J/m² over one that has left the phase, in r²SCAN+rVV10.", "r²SCAN+rVV10": 16.3, "r²SCAN": 23.8, "PBEsol": 19.1, "LDA": -53.3, "one-shot HSE06": 58.0, "HSE06": 57.6}, {"member": "ZrO2", "note": "The bare film that its change counts from is only metastable, 0.12 J/m² over one that has left the phase, in r²SCAN+rVV10.", "r²SCAN+rVV10": 8.5, "r²SCAN": 15.7, "PBEsol": 16.0, "LDA": -54.0, "one-shot HSE06": 51.6, "HSE06": 51.0}, {"member": "Hf0.5Zr0.5O2", "note": "The bare film that its change counts from is only metastable, 0.12 J/m² over one that has left the phase, in r²SCAN+rVV10.", "r²SCAN+rVV10": 11.2, "r²SCAN": 18.5, "PBEsol": 16.4, "LDA": -55.2, "one-shot HSE06": 53.6, "HSE06": 53.1}], "agreement": {"margin": 3.0, "all methods": {"on_each_member's_sign": {"agree": 0, "disagree": 3}, "on_each_pair's_order": {"agree": 0, "disagree": 0, "too_close_to_tell": 3}}, "r²SCAN against r²SCAN+rVV10": {"on_each_member's_sign": {"agree": 3, "disagree": 0}, "on_each_pair's_order": {"agree": 2, "disagree": 0, "too_close_to_tell": 1}, "mean_difference": 7.33, "mean_absolute_difference_as_percent_of_the_mean_size": 61.1, "mean_absolute_difference_in_changes_between_members_as_percent_of_their_mean_size": 3.8}, "PBEsol against r²SCAN+rVV10": {"on_each_member's_sign": {"agree": 3, "disagree": 0}, "on_each_pair's_order": {"agree": 1, "disagree": 0, "too_close_to_tell": 2}, "mean_difference": 5.17, "mean_absolute_difference_as_percent_of_the_mean_size": 43.1, "mean_absolute_difference_in_changes_between_members_as_percent_of_their_mean_size": 60.3}, "LDA against r²SCAN+rVV10": {"on_each_member's_sign": {"agree": 0, "disagree": 3}, "on_each_pair's_order": {"agree": 0, "disagree": 0, "too_close_to_tell": 3}, "mean_difference": -66.2, "mean_absolute_difference_as_percent_of_the_mean_size": 551.4, "mean_absolute_difference_in_changes_between_members_as_percent_of_their_mean_size": 91.0}, "one-shot HSE06 against r²SCAN+rVV10": {"on_each_member's_sign": {"agree": 3, "disagree": 0}, "on_each_pair's_order": {"agree": 2, "disagree": 0, "too_close_to_tell": 1}, "mean_difference": 42.4, "mean_absolute_difference_as_percent_of_the_mean_size": 353.3, "mean_absolute_difference_in_changes_between_members_as_percent_of_their_mean_size": 17.9}, "HSE06 against r²SCAN+rVV10": {"on_each_member's_sign": {"agree": 3, "disagree": 0}, "on_each_pair's_order": {"agree": 2, "disagree": 0, "too_close_to_tell": 1}, "mean_difference": 41.9, "mean_absolute_difference_as_percent_of_the_mean_size": 349.2, "mean_absolute_difference_in_changes_between_members_as_percent_of_their_mean_size": 15.4}}}, {"quantity": "the film's gap, in eV", "methods_and_checks": ["Single points, in VASP unless another code is named, on r²SCAN+rVV10 structures that the learned potential PET-MAD searched, at 0 K with static nuclei. One-shot HSE06 is HSE06's energy and levels on r²SCAN+rVV10's orbitals, without self-consistency. The crystals' ionisation energies in HSE06, one-shot or self-consistent, against 9 from photoemission on oxides and GaN: 7% off on average (our mark is 10%), and 3 are too large in size; the changes between them are 71% off (mark 50%), and 24 of 27 go the right way. This missed our marks. A search with twice the effort, from another seed, found a lower form, by over 0.02 J/m², in 3 of 34 films with an ending or moved ions that keep their phase. The largest gain was 0.09 J/m², or 8% of their mean surface energy. The records give the forms so found, but a film with no such start may have missed as much. With hydrogen on the faces, the levels depend on which of several nearly tied arrangements is lowest. In 33 of our first 94 watered films with several forms, those within 0.1 eV of each other differed by over 0.5 eV in the vacuum's step, and by up to 1.9 eV, or 30% of an ionisation energy. One-shot gaps are wider than self-consistent ones by 10% in TiO2, 32% in CeO2, and within 5% of them in our other compounds that had both."], "members": [{"member": "HfO2", "note": "The bare film that its change counts from is only metastable, 0.14 J/m² over one that has left the phase, in r²SCAN+rVV10.", "r²SCAN+rVV10": 5.04, "one-shot HSE06": 6.31, "HSE06": 6.21}, {"member": "ZrO2", "note": "The bare film that its change counts from is only metastable, 0.12 J/m² over one that has left the phase, in r²SCAN+rVV10.", "r²SCAN+rVV10": 4.44, "one-shot HSE06": 5.68, "HSE06": 5.57}, {"member": "Hf0.5Zr0.5O2", "note": "The bare film that its change counts from is only metastable, 0.12 J/m² over one that has left the phase, in r²SCAN+rVV10.", "r²SCAN+rVV10": 4.59, "one-shot HSE06": 5.82, "HSE06": 5.73}], "agreement": {"margin": 0.05, "all methods": {"on_each_member's_sign": {"agree": 3, "disagree": 0}, "on_each_pair's_order": {"agree": 3, "disagree": 0}}, "one-shot HSE06 against r²SCAN+rVV10": {"on_each_member's_sign": {"agree": 3, "disagree": 0}, "on_each_pair's_order": {"agree": 3, "disagree": 0}, "mean_difference": 1.25, "mean_absolute_difference_as_percent_of_the_mean_size": 26.6, "mean_absolute_difference_in_changes_between_members_as_percent_of_their_mean_size": 6.7}, "HSE06 against r²SCAN+rVV10": {"on_each_member's_sign": {"agree": 3, "disagree": 0}, "on_each_pair's_order": {"agree": 3, "disagree": 0}, "mean_difference": 1.15, "mean_absolute_difference_as_percent_of_the_mean_size": 24.4, "mean_absolute_difference_in_changes_between_members_as_percent_of_their_mean_size": 6.7}}}, {"quantity": "the crystal's ionisation energy through the film's faces, as their mean, in eV", "methods_and_checks": ["Single points, in VASP unless another code is named, on r²SCAN+rVV10 structures that the learned potential PET-MAD searched, at 0 K with static nuclei. One-shot HSE06 is HSE06's energy and levels on r²SCAN+rVV10's orbitals, without self-consistency. The crystals' ionisation energies in HSE06, one-shot or self-consistent, against 9 from photoemission on oxides and GaN: 7% off on average (our mark is 10%), and 3 are too large in size; the changes between them are 71% off (mark 50%), and 24 of 27 go the right way. This missed our marks. A search with twice the effort, from another seed, found a lower form, by over 0.02 J/m², in 3 of 34 films with an ending or moved ions that keep their phase. The largest gain was 0.09 J/m², or 8% of their mean surface energy. The records give the forms so found, but a film with no such start may have missed as much. With hydrogen on the faces, the levels depend on which of several nearly tied arrangements is lowest. In 33 of our first 94 watered films with several forms, those within 0.1 eV of each other differed by over 0.5 eV in the vacuum's step, and by up to 1.9 eV, or 30% of an ionisation energy. One-shot gaps are wider than self-consistent ones by 10% in TiO2, 32% in CeO2, and within 5% of them in our other compounds that had both."], "members": [{"member": "HfO2", "note": "The bare film that its change counts from is only metastable, 0.14 J/m² over one that has left the phase, in r²SCAN+rVV10.", "r²SCAN+rVV10": 7.26, "one-shot HSE06": 8.02, "HSE06": 8.05}, {"member": "ZrO2", "note": "The bare film that its change counts from is only metastable, 0.12 J/m² over one that has left the phase, in r²SCAN+rVV10.", "r²SCAN+rVV10": 7.19, "one-shot HSE06": 7.94, "HSE06": 7.98}, {"member": "Hf0.5Zr0.5O2", "note": "The bare film that its change counts from is only metastable, 0.12 J/m² over one that has left the phase, in r²SCAN+rVV10.", "r²SCAN+rVV10": 7.2, "one-shot HSE06": 7.95, "HSE06": 7.99}], "agreement": {"margin": 0.05, "all methods": {"on_each_member's_sign": {"agree": 3, "disagree": 0}, "on_each_pair's_order": {"agree": 2, "disagree": 0, "too_close_to_tell": 1}}, "one-shot HSE06 against r²SCAN+rVV10": {"on_each_member's_sign": {"agree": 3, "disagree": 0}, "on_each_pair's_order": {"agree": 2, "disagree": 0, "too_close_to_tell": 1}, "mean_difference": 0.753, "mean_absolute_difference_as_percent_of_the_mean_size": 10.4, "mean_absolute_difference_in_changes_between_members_as_percent_of_their_mean_size": null}, "HSE06 against r²SCAN+rVV10": {"on_each_member's_sign": {"agree": 3, "disagree": 0}, "on_each_pair's_order": {"agree": 2, "disagree": 0, "too_close_to_tell": 1}, "mean_difference": 0.79, "mean_absolute_difference_as_percent_of_the_mean_size": 10.9, "mean_absolute_difference_in_changes_between_members_as_percent_of_their_mean_size": null}}}, {"quantity": "the energy of the change from the bare film, against free H2O at 0 K, in eV for each (H2O taken up)", "methods_and_checks": ["Single points, in VASP unless another code is named, on r²SCAN+rVV10 structures that the learned potential PET-MAD searched, at 0 K with static nuclei. One-shot HSE06 is HSE06's energy and levels on r²SCAN+rVV10's orbitals, without self-consistency. r²SCAN+rVV10's adsorption energies of water, with no vibrations, against 10 heats measured on oxides' powders: 39% off on average (our mark is 25%), and 10 are too large in size; the changes between them are 59% off (mark 50%), and 26 of 33 go the right way. This missed our marks. r²SCAN+rVV10's adsorption energies of water and ammonia, with no vibrations, against 6 from thermal desorption off single faces of TiO2 and MgO: 24% off on average (our mark is 25%), and 5 are too large in size; the changes between them are 40% off (mark 50%), and 6 of 6 go the right way. This met our marks. r²SCAN+rVV10's surface energies with water, against 7 measured on powders: 62% off on average (our mark is 25%), and 0 are too large in size; the changes between them are 92% off (mark 50%), and 13 of 17 go the right way. This missed our marks. A search with twice the effort, from another seed, found a lower form, by over 0.02 J/m², in 3 of 34 films with an ending or moved ions that keep their phase. The largest gain was 0.09 J/m², or 8% of their mean surface energy. The records give the forms so found, but a film with no such start may have missed as much."], "members": [{"member": "HfO2", "note": "The bare film that its change counts from is only metastable, 0.14 J/m² over one that has left the phase, in r²SCAN+rVV10.", "r²SCAN+rVV10": -2.028, "r²SCAN": -1.86, "PBEsol": -1.737, "LDA": -2.159, "one-shot HSE06": -1.643, "HSE06": -1.643}, {"member": "ZrO2", "note": "The bare film that its change counts from is only metastable, 0.12 J/m² over one that has left the phase, in r²SCAN+rVV10.", "r²SCAN+rVV10": -1.856, "r²SCAN": -1.695, "PBEsol": -1.575, "LDA": -1.99, "one-shot HSE06": -1.507, "HSE06": -1.508}, {"member": "Hf0.5Zr0.5O2", "note": "The bare film that its change counts from is only metastable, 0.12 J/m² over one that has left the phase, in r²SCAN+rVV10.", "r²SCAN+rVV10": -1.935, "r²SCAN": -1.771, "PBEsol": -1.652, "LDA": -2.071, "one-shot HSE06": -1.569, "HSE06": -1.569}], "agreement": {"margin": 0.03, "all methods": {"on_each_member's_sign": {"agree": 3, "disagree": 0}, "on_each_pair's_order": {"agree": 3, "disagree": 0}}, "r²SCAN against r²SCAN+rVV10": {"on_each_member's_sign": {"agree": 3, "disagree": 0}, "on_each_pair's_order": {"agree": 3, "disagree": 0}, "mean_difference": 0.164, "mean_absolute_difference_as_percent_of_the_mean_size": 8.5, "mean_absolute_difference_in_changes_between_members_as_percent_of_their_mean_size": 4.1}, "PBEsol against r²SCAN+rVV10": {"on_each_member's_sign": {"agree": 3, "disagree": 0}, "on_each_pair's_order": {"agree": 3, "disagree": 0}, "mean_difference": 0.285, "mean_absolute_difference_as_percent_of_the_mean_size": 14.7, "mean_absolute_difference_in_changes_between_members_as_percent_of_their_mean_size": 5.8}, "LDA against r²SCAN+rVV10": {"on_each_member's_sign": {"agree": 3, "disagree": 0}, "on_each_pair's_order": {"agree": 3, "disagree": 0}, "mean_difference": -0.134, "mean_absolute_difference_as_percent_of_the_mean_size": 6.9, "mean_absolute_difference_in_changes_between_members_as_percent_of_their_mean_size": 2.9}, "one-shot HSE06 against r²SCAN+rVV10": {"on_each_member's_sign": {"agree": 3, "disagree": 0}, "on_each_pair's_order": {"agree": 3, "disagree": 0}, "mean_difference": 0.367, "mean_absolute_difference_as_percent_of_the_mean_size": 18.9, "mean_absolute_difference_in_changes_between_members_as_percent_of_their_mean_size": 20.9}, "HSE06 against r²SCAN+rVV10": {"on_each_member's_sign": {"agree": 3, "disagree": 0}, "on_each_pair's_order": {"agree": 3, "disagree": 0}, "mean_difference": 0.366, "mean_absolute_difference_as_percent_of_the_mean_size": 18.9, "mean_absolute_difference_in_changes_between_members_as_percent_of_their_mean_size": 21.5}}}, {"quantity": "the mean surface stress, in N/m", "methods_and_checks": ["Single points, in VASP unless another code is named, on r²SCAN+rVV10 structures that the learned potential PET-MAD searched, at 0 K with static nuclei. One-shot HSE06 is HSE06's energy and levels on r²SCAN+rVV10's orbitals, without self-consistency. It hasn't been checked against measurements. A search with twice the effort, from another seed, found a lower form, by over 0.02 J/m², in 3 of 34 films with an ending or moved ions that keep their phase. The largest gain was 0.09 J/m², or 8% of their mean surface energy. The records give the forms so found, but a film with no such start may have missed as much."], "members": [{"member": "HfO2", "note": "The bare film that its change counts from is only metastable, 0.14 J/m² over one that has left the phase, in r²SCAN+rVV10.", "r²SCAN+rVV10": -1.48}, {"member": "ZrO2", "note": "The bare film that its change counts from is only metastable, 0.12 J/m² over one that has left the phase, in r²SCAN+rVV10.", "r²SCAN+rVV10": -1.07}, {"member": "Hf0.5Zr0.5O2", "note": "The bare film that its change counts from is only metastable, 0.12 J/m² over one that has left the phase, in r²SCAN+rVV10.", "r²SCAN+rVV10": -1.35}]}, {"quantity": "the polar shift in the film's middle, as a percentage of the crystal's", "methods_and_checks": ["Single points, in VASP unless another code is named, on r²SCAN+rVV10 structures that the learned potential PET-MAD searched, at 0 K with static nuclei. One-shot HSE06 is HSE06's energy and levels on r²SCAN+rVV10's orbitals, without self-consistency. It hasn't been checked against measurements. A search with twice the effort, from another seed, found a lower form, by over 0.02 J/m², in 3 of 34 films with an ending or moved ions that keep their phase. The largest gain was 0.09 J/m², or 8% of their mean surface energy. The records give the forms so found, but a film with no such start may have missed as much. With hydrogen on the faces, the levels depend on which of several nearly tied arrangements is lowest. In 33 of our first 94 watered films with several forms, those within 0.1 eV of each other differed by over 0.5 eV in the vacuum's step, and by up to 1.9 eV, or 30% of an ionisation energy."], "members": [{"member": "HfO2", "note": "The bare film that its change counts from is only metastable, 0.14 J/m² over one that has left the phase, in r²SCAN+rVV10.", "r²SCAN+rVV10": 102.0}, {"member": "ZrO2", "note": "The bare film that its change counts from is only metastable, 0.12 J/m² over one that has left the phase, in r²SCAN+rVV10.", "r²SCAN+rVV10": 103.0}, {"member": "Hf0.5Zr0.5O2", "note": "The bare film that its change counts from is only metastable, 0.12 J/m² over one that has left the phase, in r²SCAN+rVV10.", "r²SCAN+rVV10": 102.0}]}]}